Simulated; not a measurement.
{"formula": "BaH2", "space_group": "Pnma", "property": "Bader charges", "method": {"name": "r²SCAN, with Bader's analysis of the density", "program": "our DFT code", "known_error": "In our tests on over 100 crystals, our DFT code's and VASP's mean charges of an element differed by 0.01 e in the median, and by about 0.3 e at most, in perchlorates, where our DFT code's match a calculation with all the electrons."}, "notes": ["A Bader charge is not an oxidation state: in a salt it's usually smaller, and in an alloy it also counts how the atoms share the space.", "Our own script averages the atoms' charges, and gives any maximum of the density on a bond between two like atoms of a non-metal or metalloid to those atoms.", "The remaining notes are on the crystal's structure and ground state.", "The gap in r²SCAN is typically 20 to 30% too narrow, by our tests."], "caution": "The crystal's structure or ground state is in some doubt; see the notes after the results.", "values": {"mean_charges_e": {"Ba": 1.43, "H": -0.72}, "mean_basin_volumes_Å3": {"Ba": 27.7, "H": 13.9}}, "structure": {"cell": {"a": 6.806, "b": 4.147, "c": 7.867}, "sites": [["Ba", "4c", 0.2394, 0.25, 0.1136], ["H", "4c", 0.3545, 0.25, 0.4292], ["H", "4c", 0.4712, 0.25, 0.8197]], "relaxed_in": "r²SCAN", "starting_structure": "a measured one from the Crystallography Open Database"}, "ground_state": {"method": "r²SCAN", "program": "our DFT code", "energy_above_hull_meV_per_atom": 0, "magnetic_order": "none"}, "notes_on_the_results": {"notes": ["The remaining notes are on the crystal's structure and ground state.", "Learned potentials relaxed some other structures of this formula and put them higher, and DFT didn't calculate them, so one may still be lower."]}, "run_times": {"this_property": ["Our DFT code, r²SCAN single point with Bader charges (12 atoms, 168 k-points): 9 s on 4 vCPUs (AMD EPYC)."]}}